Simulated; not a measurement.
{"film": "amorphous In₂O₃", "defect": "an oxygen vacancy", "method": "Plane-wave PAW DFT in VASP 6.6.1, with the potentials In_d, Ga_d_GW, Zn, O and H, at 450 eV, in a periodic amorphous cell of about 72 metal atoms, made self-consistent at the one k-point (¼, ¼, ¼). Each run begins with a rough one in PBEsol, which in a charged cell gives a BRMIX warning, as it starts from neutral atoms. Every run is a single point at a structure that r²SCAN relaxed in our DFT code, in a cell that a learned potential had quenched. A defect's structure is a minimum from a search about one site. It needn't be the lowest there, nor its charge the stable one. The cell has one defect for about 100 O, and a uniform background cancels any charge. Its O are matched to the perfect film's by the least movement, which also names any vacant site, and a distance from the defect is from the nearest of that site and its H. r²SCAN and LAK are meta-GGAs, and HSE06 is a screened hybrid. A shift is a core electron's binding energy, as XPS sees it, less its element's mean in the perfect cell. An initial-state shift has no hole, and is that of the depth of r²SCAN's 1s level, for the metals too. A shift with the hole comes from the cost in total energy of taking an electron from one atom's O 1s, In 3d, Ga 2p or Zn 2p shell and out of the cell, while the valence electrons relax, without spin, and the atoms and the other core electrons are held. That cost less the 1s level's depth is set against its mean over eight O, or two atoms of that metal, drawn at random from the perfect cell, and the difference is added to the initial-state shift. A defect's cell is aligned with the perfect one on the levels of the half of the atoms that lie furthest from the defect. The atoms described are any hydroxyl's O, the nearest metal to any H on metal and, where electrons are trapped, the nearby metal or pair of metals whose spheres gain most s electrons in r²SCAN. Beside an H, those must also match the metals that hold the electrons in our DFT code. If that leaves no O or no metal, the most changed one is added, which is that within 4 Å whose 1s level the defect moves most, up or down. In, Ga and Zn count as bonded to O within 2.65, 2.35 and 2.5 Å, and to H within 2.45, 2.2 and 2.25, and H to O within 1.3.", "film's_making": "The film is modelled by 7 cubic, periodic and stoichiometric cells of 180 atoms, with no surface and no hydrogen of their own. A learned potential cooled each from a melt, at 30 K/ps from 1,900 to 700 K, at no pressure. Most compositions were cooled more slowly, but those like this one then tend to crystallise. 5 more of this film's cells were dropped for beginning to crystallise. r²SCAN relaxed the cells to zero pressure, though a cube keeps a shear stress of about 1 GPa, and aged them: it put a vacancy (neutral, and +2) or a proton at each O, or a hydride beside each metal atom, relaxed, undid that and relaxed again, and kept any form that was over 0.04 eV lower with no O–O or metal–metal bond. A wider search can still find lower ones. A sputtered or ALD film isn't made so, and its structure may differ.", "known_errors": "An initial-state shift can have the wrong sign beside a defect: in our first 450 or so defects, r²SCAN's hole added 0.4 to 1.0 eV at a hydroxyl, and took 0.3 to 1.0 eV from a metal with trapped electrons, 0.2 ± 0.1 from a hydride's metal and 0.1 ± 0.2 from an O beside a vacancy. Beside a charged defect that was alone, with no free carriers, the shifts would be roughly 0.2 eV higher for each positive charge and lower for each negative one, which can be 100% of them, and that isn't added. The few drawn atoms leave the zero of the shifts with a hole unsure by about 0.04 eV, or 8% of a shift of 0.5 eV. In five defects' cells, a cutoff of 600 eV or four k-points moved r²SCAN's shifts by at most 0.01 eV, or 2% of their mean size. Between gases, such shifts were within about 5% of those of PySCF with all electrons, though each metal had only two or three gases. No larger cell was tried, and no second code has repeated a film.", "lab_check": "Against hydroxyls' measured O 1s shifts in eight crystalline hydroxides and oxyhydroxides, r²SCAN's were 14% (0.16 eV) off on average, mostly too small, which passes our bar of 25%. LAK's and HSE06's were 12% off. In amorphous InGaZnO₄, ZnGa₂O₄ and ZnAl₂O₄, seven separations of O 1s from a metal's line, less the same in that metal's own oxide, were 92% (0.23 eV) off in r²SCAN, which misses that bar, though the sources themselves scatter by 0.1 to 0.3 eV. The shifts of metal–metal bonds in GaSe and InSe had the right sign and were 33% too small, but are too few for a test. No shift at a vacancy or a hydride was checked.", "series": "XPS shifts: oxygen vacancies in amorphous In₂O₃", "cell": {"name": "cell 2, site 161", "atoms_with_no_defect": "In72 O108", "side_Å": 13.55, "film's_density_g/cm³": 6.77}, "charge": "0", "metals_about_the_vacant_site_in_the_perfect_film": "In4", "atoms_within_4_Å_of_the_defect_or_described_below,_by_their_numbers_in_this_cell,_xyz_in_Å": "the vacant site: 0.00 0.00 0.00; In 43: 0.40 0.82 -1.34; In 62: -1.86 -0.70 0.58; In 10: 0.95 0.87 1.70; O 162: 1.71 -1.30 1.57; O 135: -1.17 0.43 2.36; In 67: 0.83 -2.58 0.13; O 81: -0.75 -2.29 1.48; O 73: -0.19 -2.38 -1.63; O 171: 2.49 1.63 0.45; O 83: 1.86 -0.24 -2.40; O 106: -3.10 0.26 -0.90; O 121: 0.14 2.88 1.57; O 124: -1.00 0.95 -3.03; O 138: 0.80 3.04 -1.60; O 97: -3.02 -2.45 -0.40", "about_this_form": ["In r²SCAN this form's highest filled level lies over the conduction edge or within 0.3 eV of it, so in a larger cell the band may take its electrons."], "atoms": [{"line": "O 1s of atom 73", "is": "the most changed O within 4 Å", "neighbours_(and_how_many_O_each_metal_has)": "In at 2.04 Å (5 O), In at 2.07 Å (5 O), In at 2.16 Å (5 O)", "from_the_defect_Å": 2.89, "in_the_perfect_film": "In at 2.04 Å (5 O), In at 2.05 Å (5 O), In at 2.14 Å (5 O)", "moved_from_there_Å": 0.15, "initial-state_shift_in_r²SCAN_eV": 0.41, "of_which_the_change_from_the_perfect_film_eV": 0.33, "shift_with_the_hole_eV": {"r²SCAN": 0.28, "LAK": 0.26, "HSE06": 0.29}}, {"line": "In 3d of atom 43", "is": "a metal with a share of the trapped electrons", "neighbours": "O at 2.09, 2.20 and 2.27 Å; nearest metal In at 3.09 Å", "from_the_defect_Å": 1.62, "in_the_perfect_film": "O at 2.02, 2.06, 2.10 and 2.15 Å; nearest metal In at 3.34 Å", "moved_from_there_Å": 0.5, "s_electrons_gained_in_r²SCAN": 0.14, "initial-state_shift_in_r²SCAN_eV": 0.46, "of_which_the_change_from_the_perfect_film_eV": 0.1, "shift_with_the_hole_eV": {"r²SCAN": -0.34, "LAK": -0.33, "HSE06": -0.38}}], "other_atoms_within_4_Å": {"columns": "the atom (and its neighbours), its distance from the defect in Å, its initial-state shift in r²SCAN, and the change in that from the perfect film, in eV", "rows": ["In 62 (5 O, was 6 O) 2.07 0.42 0.27", "In 10 (5 O, was 6 O) 2.14 0.15 0.33", "O 162 (In4) 2.66 0.38 0.24", "O 135 (In4) 2.67 -0.01 0.09", "In 67 (5 O) 2.71 0.26 0.17", "O 81 (In4) 2.82 0.20 0.00", "O 171 (In3) 3.01 -0.14 -0.25", "O 83 (In3) 3.05 -0.28 -0.22", "O 106 (In4) 3.24 0.27 0.04", "O 121 (In3) 3.28 -0.52 -0.07", "O 124 (In4) 3.33 0.35 -0.10", "O 138 (In4) 3.53 0.47 -0.33", "O 97 (In4) 3.91 -0.10 -0.06"]}, "initial-state_shifts_in_r²SCAN_of_the_cell's_107_O": {"mean_change_from_the_perfect_film_of_the_11_within_4_Å_eV": -0.03, "greatest_eV": {"here": 0.96, "at_the_same_sites_in_the_perfect_film": 0.89}, "number_over_+0.8_eV": {"here": 2, "at_the_same_sites_in_the_perfect_film": 2}}, "mean_seconds_for_one_hole_on_16_vCPUs,_with_the_last_two_starting_from_r²SCAN's_orbitals": {"the start in PBEsol": 238, "r²SCAN": 372, "LAK": 540, "HSE06": 2229}, "run_times": ["r²SCAN ground state, with core levels and field gradients, in VASP, 2 runs (179 to 180 atoms): 587 to 648 s each on 16 vCPUs (AMD EPYC).", "single points with a core hole in r²SCAN, then LAK, then HSE06, in VASP, 2 runs (179 atoms): 2,525 to 4,237 s each on 16 vCPUs (AMD EPYC).", "LAK ground state, with core levels and field gradients, in VASP (179 atoms): 786 s on 16 vCPUs (AMD EPYC).", "HSE06 ground state, with core levels and field gradients, in VASP (179 atoms): 2,586 s on 16 vCPUs (AMD EPYC)."]}